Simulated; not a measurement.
{"formula": "Mn2Pd9Al", "space_group": "P4/mmm", "property": "electric field gradients and quadrupole couplings", "method": {"name": "r²SCAN", "program": "our DFT code", "known_error": "In our tests on 74 crystals, none a known magnet or with a U, 83 quadrupole couplings lay typically 10% from the measured ones, but small ones can be far off, and in four salts with nearly degenerate d orbitals Fe's Mössbauer splittings were mostly 1.6 to 3 times too large."}, "notes": ["The gradients are for atoms at rest. Vzz is the tensor's principal value of largest size. A coupling is the size of eQVzz/h, for the isotope's tabulated quadrupole moment Q (Stone, IAEA, INDC(NDS)-0833, 2021). A site's number counts its element's sites in the structure's order.", "The gradients are those of the magnetic state, whose order, uneven filling of the orbitals or slight distortion can give a site a gradient or an asymmetry that the structure's symmetry forbids. Where it makes a site's atoms differ, the largest is given. An NQR line leaves out the hyperfine field of that order, which would split it.", "The remaining notes are on the crystal's structure and ground state.", "r²SCAN can give a metal moments that are too large, or that the real one lacks, and can choose the wrong order."], "caution": "Some of these results are doubtful; see the notes after them.", "structure": {"cell": {"a": 3.901, "c": 11.601}, "sites": [["Mn", "2g", 0, 0, 0.3318], ["Pd", "1c", 0.5, 0.5, 0], ["Pd", "2e", 0, 0.5, 0.5], ["Pd", "2h", 0.5, 0.5, 0.332], ["Pd", "4i", 0, 0.5, 0.1632], ["Al", "1a", 0, 0, 0]], "relaxed_in": "r²SCAN", "starting_structure": "a guess, made by putting other elements into a known structure and scaling its cell"}, "values": {"sites": {"Mn": {"Vzz_1e21_V_per_m2": 0.16, "asymmetry": 0.0, "isotope": "55Mn", "quadrupole_coupling_size_MHz": 1.25, "highest_NQR_line_MHz": 0.375}, "Pd1": {"Vzz_1e21_V_per_m2": -3.55, "asymmetry": 0.0, "isotope": "105Pd", "quadrupole_coupling_size_MHz": 56.6, "highest_NQR_line_MHz": 17.0}, "Pd2": {"Vzz_1e21_V_per_m2": -1.91, "asymmetry": 0.14, "isotope": "105Pd", "quadrupole_coupling_size_MHz": 30.5, "highest_NQR_line_MHz": 9.12}, "Pd3": {"Vzz_1e21_V_per_m2": -1.66, "asymmetry": 0.0, "isotope": "105Pd", "quadrupole_coupling_size_MHz": 26.4, "highest_NQR_line_MHz": 7.93}, "Pd4": {"Vzz_1e21_V_per_m2": -3.31, "asymmetry": 0.28, "isotope": "105Pd", "quadrupole_coupling_size_MHz": 52.9, "highest_NQR_line_MHz": 15.6}, "Al": {"Vzz_1e21_V_per_m2": -0.25, "asymmetry": 0.0, "Vzz_axis": "along c", "isotope": "27Al", "quadrupole_coupling_size_MHz": 0.886, "highest_NQR_line_MHz": 0.266}}}, "ground_state": {"method": "r²SCAN", "program": "our DFT code", "energy_above_hull_meV_per_atom": 17, "magnetic_order": "antiferromagnetic", "kind_of_order_is_decided_in_this_method": false}, "notes_on_the_results": {"notes": ["At Al, a coarser mesh of k-points changes the gradient by 6%.", "By Löwdin's projections, Al's p orbital along the axis of Vzz holds 0.73 electrons, and the two across it 0.68 each on average. These counts move charge from anions to cations, so they compare only between sites with like neighbours, and to about 0.03 electron. In our tests an imbalance of under 0.2 electron followed the gradient poorly.", "The gradient at Pd1, Pd2, Pd3 and Pd4 is what is left of large parts that cancel. In our repeats of gradients over 0.3 × 10²¹ V/m² that passed our other checks, our DFT code's and VASP's sizes differed by over a quarter at 3 of 36 sites of Pd and 12 of 55 of Pt.", "At Mn, Pd1, Pd2, Pd3 and Pd4, a coarser mesh of k-points may change the gradient by up to a quarter, or by 0.04 × 10²¹ V/m² where it is small.", "The remaining notes are on the crystal's structure and ground state.", "The magnetic order is undecided, since the lowest states are too close to rank with confidence."]}, "run_times": {"this_property": ["Our DFT code, r²SCAN single point with electric field gradients, 2 runs (24 atoms, spin-polarised): 47 s (512 k-points) and 67 s (324 k-points) on 16 vCPUs.", "Our DFT code, r²SCAN single point (24 atoms, 324 k-points, spin-polarised): 35 s on 16 vCPUs (AMD EPYC).", "Together these used 40 vCPU-minutes."]}}